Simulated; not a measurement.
{"formula": "ZrPtAl2", "space_group": "Cmcm", "property": "relaxed structure and formation energy", "method": {"name": "r²SCAN", "program": "dft", "known_error": "On alloys and other crystals with few anions or none in our tests, it missed measured formation enthalpies by 0.05 eV per atom and volumes by 1.5% on average. Its competing phases and elements may have used any of our builds. Put on one zero, their energies agreed within 0.13 meV per atom in nine of ten, but about one magnetic run in fifty ended in another state."}, "notes": ["A learned potential took the relaxation's first steps, and DFT finished it. No distortion of lower symmetry was looked for, except any that an order of spins or orbitals brings, so the crystal may be unstable against one.", "The values with spin–orbit coupling rest on a further run, with no atom moved. All the others leave it out.", "The hull is built from a list of measured and predicted phases of these elements, in the same method. Most of those were relaxed by a learned potential and then loosely by DFT, which in a few left the potential's cell as it was.", "In our tests the cohesive energies of 22 transition metals missed by 0.4 eV per atom on average, and a compound carries its elements' errors in proportion.", "The states at the Fermi level are averaged over about 0.1 eV.", "The formation energy is relative to ω-Zr (lower in r²SCAN than its usual form), fcc Pt and fcc Al.", "Our list of phases has no other structure of this formula, so none was compared."], "values": {"formation_energy_eV_per_atom": -0.984, "energy_above_hull_meV_per_atom": 30, "cohesive_energy_eV_per_atom": 5.62, "band_gap_eV": 0.0, "states_at_fermi_level_per_eV_per_atom": 0.32, "unenhanced_sommerfeld_coefficient_mJ_per_K2_per_mol_of_atoms": 0.75, "density_g_per_cm3": 8.26, "volume_Å3_per_atom": 17.1, "magnetic_order": "none", "formation_energy_with_spin_orbit_eV_per_atom": -0.981, "band_gap_with_spin_orbit_eV": 0.0, "states_at_fermi_level_with_spin_orbit_per_eV_per_atom": 0.32, "dimensions_of_bonding": 3, "is_polar": false, "nearest_neighbours_Å": {"Pt–Al": 2.51, "Zr–Pt": 2.77}, "neighbours": {"Zr": "3 Pt (1 at 2.77 and 2 at 3.02 Å), 10 Al (4 at 2.95, 2 at 3.19 and 4 at 3.21 Å) and 2 Zr at 3.58 Å [2 more Pt at 3.55 Å]", "Pt": "6 Al (2 at 2.51 and 4 at 2.59 Å) and 3 Zr (1 at 2.77 and 2 at 3.02 Å)", "Al": "3 Pt (1 at 2.51 and 2 at 2.59 Å), 2 Al at 2.63 and 2.72 Å and 5 Zr (2 at 2.95, 1 at 3.19 and 2 at 3.21 Å) [2 more Al at 3.19 Å]"}, "shortest_distances_of_other_pairs_Å": {"Pt–Pt": 3.99}, "lowest_mixture_of_other_formulas": [{"formula": "Zr6Pt7Al16", "space_group": "Fm-3m", "share_of_atoms": 0.659, "formation_energy_eV_per_atom": -1.0, "structure_is_from": "the Materials Project"}, {"formula": "ZrPtAl", "space_group": "P-62c", "share_of_atoms": 0.204, "formation_energy_eV_per_atom": -1.139, "structure_is_from": "the Materials Project"}, {"formula": "Zr2PtAl3", "space_group": "P6_3/mmc", "share_of_atoms": 0.136, "formation_energy_eV_per_atom": -0.893, "structure_is_from": "Alexandria"}], "energy_above_that_mixture_meV_per_atom": 30}, "structure": {"cell": {"a": 4.212, "b": 9.878, "c": 6.575}, "sites": [["Zr", "4c", 0, 0.0721, 0.25], ["Pt", "4c", 0, 0.7913, 0.25], ["Al", "8f", 0, 0.3666, 0.0497]], "relaxed_in": "r²SCAN", "before_relaxation": {"source": "a calculated one from the Open Quantum Materials Database", "space_group": "Cmcm", "cell": {"a": 4.23, "b": 9.944, "c": 6.591}, "sites": [["Zr", "4c", 0, 0.0719, 0.25], ["Pt", "4c", 0, 0.7909, 0.25], ["Al", "8f", 0, 0.3677, 0.0493]]}}, "notes_on_the_results": {"notes": ["The relaxed crystal is itself among the listed phases, one from OQMD.", "No lower state came from starting with parallel or opposed spins."]}, "run_times": {"relaxation_and_ground_state": ["The learned potential PET-MAD, first guess at the structure, which DFT may not use (8 atoms): 10 s on 4 vCPUs (Intel Xeon).", "r²SCAN single point, 8 runs (8 atoms): from 8 s (240 k-points, light settings) to 23 s (240 k-points, spin-polarised, light settings) on 4 vCPUs (AMD EPYC), summing to 1.9 min.", "r²SCAN single point, 4 runs (16 atoms, spin-polarised, light settings): from 10 s (120 k-points) to 15 s (144 k-points) on 16 vCPUs (AMD EPYC), summing to 50 s.", "r²SCAN relaxation (8 atoms, 300 k-points, 6 steps): 9 s on 16 vCPUs (AMD EPYC).", "r²SCAN single point with band energies (8 atoms, 320 k-points, bands at 261 k-points): 7 s on 16 vCPUs (AMD EPYC).", "r²SCAN single point with density of states (8 atoms, 162 k-points, 1,296-point k-mesh for the density of states): 7 s on 16 vCPUs (AMD EPYC).", "r²SCAN+SOC single point with density of states (8 atoms, 162 k-points, 1,296-point k-mesh for the density of states): 21 s on 16 vCPUs (AMD EPYC).", "Together these used 33 vCPU-minutes."]}}